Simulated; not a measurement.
{"formula": "Sr3InGaSn2", "space_group": "Imm2", "property": "optical response and colour of a metal", "method": {"name": "r²SCAN", "program": "dft", "known_error": "In our tests on 21 metals, its reflectance near 633 nm missed the measured one by 4 percentage points in the median, but by 19 to 28 in copper, TiN and AuAl₂, and in an earlier test by 38 in VN."}, "notes": ["The spectrum is that of independent particles, without local fields or spin–orbit coupling. The free electrons' damping isn't calculated, but taken as 0.1 eV. The transitions between bands are smeared by 0.1 eV, and their lifetimes, which would smooth peaks and dips, are left out.", "A reflectance is a flat surface's at normal incidence, and the colour is that of its mirror reflection in daylight. They and ε are means over polarisations. The film is free-standing and has that mean ε, and the sunlight is AM1.5G. The sphere is far smaller than the wavelength, and a value for a range is a mean over photon energy.", "The lowest plasmon is taken as the first energy at which ε₁ rises through zero with an ε₂ under 2, or under 5 if that zero is sharp. The strongest peak of energy loss can lie far higher. Over 8 eV ε₁ often grazes zero, so the plasmon can be many eV wide, and another zero could have counted. Its energy hasn't been tested against measurement."], "structure": {"cell": {"a": 4.541, "b": 4.974, "c": 20.185}, "sites": [["Sr", "2a", 0, 0, 0], ["Sr", "2a", 0, 0, 0.3644], ["Sr", "2b", 0, 0.5, 0.6776], ["In", "2b", 0, 0.5, 0.2423], ["Ga", "2b", 0, 0.5, 0.114], ["Sn", "2a", 0, 0, 0.539], ["Sn", "2a", 0, 0, 0.8272]], "relaxed_in": "r²SCAN", "starting_structure": "a calculated one from the Open Quantum Materials Database"}, "values": {"unscreened_plasma_energy_of_free_electrons_eV": 2.42, "least_unscreened_plasma_energy_over_polarisations_eV": 1.15, "polarisation_of_plasmon_and_onset": "along a", "lowest_plasmon_eV": 11.23, "interband_onset_eV": 0.4, "reflectance_percent": {"450 nm": 50, "550 nm": 47, "633 nm": 43, "650 nm": 43}, "permittivity_at_633_nm": {"ε1": 12, "ε2": 16}, "interband_ε2": {"0.5 eV": 4.0, "0.75 eV": 5.1, "1 eV": 12, "1.25 eV": 14, "1.5 eV": 12, "2 eV": 16, "3 eV": 12, "5 eV": 5.3}, "colour_CIELAB": {"L*": 74, "a*": -2, "b*": -3, "C*": 4}, "sunlight_absorbed_by_an_opaque_piece_percent": 56, "daylight_through_a_10_nm_film_percent": 24, "width_of_hyperbolic_range_eV": 0.51, "absorption_of_a_small_sphere_in_water_um2_per_um3": {"400 to 700 nm": 12, "700 to 1350 nm": 4.4}, "mean_interband_ε2_from_800_to_2500_nm": 9.7}, "ground_state": {"method": "r²SCAN", "program": "dft", "energy_above_hull_meV_per_atom": 21, "magnetic_order": "none"}, "notes_on_the_results": {"notes": ["The free electrons' plasma energy is 2.42 eV (3.0 along a, 2.7 along b and 1.2 along c). The plasmon is given for light polarised along a, where the crystal conducts best. That polarisation's ε₁ first rises through zero at 0.63 eV, but with an ε₂ of 5.0 that is too damped to count as a plasmon. With such a loss a zero counts only if its width is under a fifth of its energy, and this one's width is 0.13 eV, which depends on the assumed damping. The lowest zero that is sharp, or has little loss, is the plasmon at 11.23 eV.", "Up to 8 eV, the mean ε₂ of the transitions between bands has a local peak of 20 at 2.3 eV. For light polarised along a, the ε₂ of the transitions between bands first reaches 1 at 0.40 eV. A clear window, in which it stays under 1 just above the plasmon, is looked for only where the plasmon lies under 5 eV.", "At 633 nm, by axis, ε is 15 + 22i along a, 8.5 + 7.5i along b and 11 + 18i along c. Depending on the polarisation, it reflects 51% along a, 32% along b and 47% along c, a contrast of 18 points by the unrounded values.", "Between 0.5 and 5 eV, a small sphere of it in water absorbs with its most prominent peak at 0.85 eV, where its cross-section for each volume is 9.3 μm² per μm³ and ε is −2.7 + 3.5i for the polarisation that absorbs most. By 5 eV that cross-section has risen further, to 100. The sphere's plasmon needs ε₁ near −3.5 and a small ε₂.", "From 0.3 eV, the lowest energy that is looked at, to 0.81 eV the crystal is hyperbolic: ε₁ is negative for one polarisation and positive for another, and in both larger in size than ε₂. The loss matters least at 0.35 eV, where ε is −46 + 20i along a, −48 + 34i along b and 17 + 4.1i along c. Its upper end is set by the negative ε₁, and just beyond it ε is −3.7 + 3.8i along b."]}, "run_times": {"this_property": ["r²SCAN single point with independent-particle optics (7 atoms, 320 k-points, 160-point k-mesh for the optics, 120 bands, k·p interpolation between the k-points): 1.7 min on 4 vCPUs (AMD EPYC)."]}}